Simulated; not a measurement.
{"formula": "TlAlSiO4", "space_group": "Pnma", "property": "point defect", "of": {"defect": "F on O's site", "site": ["O", "4c", 0.0148, 0.25, 0.562]}, "method": {"name": "HSE06 supercell at one k-point, with the atoms held where r²SCAN left them after a search in PBEsol, and corrected for its size", "program": "VASP 6.6.1, with our DFT code for the band gap and the permittivities, and pydefect 0.10.1 for the correction"}, "notes": ["Only the nearest neighbours are listed, so longer bonds may be left out.", "A shallow level's depth isn't the hybrid's own, since the model takes its mass and permittivity from the study in r²SCAN. In such a compound of Tl, HSE06's gap may be too wide as well as too narrow, and the levels' depths err with it.", "The remaining notes are on the crystal's structure and ground state.", "The gap in r²SCAN is typically 20 to 30% too narrow, by our tests.", "With spin–orbit coupling a gap in r²SCAN is usually too narrow, so it needn't be nearer the real one than the gap without."], "caution": "The crystal's structure or ground state is in some doubt; see the notes after the results.", "structure": {"cell": {"a": 8.198, "b": 5.408, "c": 9.51}, "sites": [["Tl", "4c", 0.009, 0.25, 0.1834], ["Al", "4c", 0.3079, 0.25, 0.9124], ["Si", "4c", 0.2087, 0.25, 0.5731], ["O", "4c", 0.0148, 0.25, 0.562], ["O", "4c", 0.269, 0.25, 0.734], ["O", "8d", 0.2146, 0.5075, 0.9932]], "relaxed_in": "r²SCAN", "starting_structure": "a measured one from the Crystallography Open Database"}, "values": {"host_band_gap_eV": 4.82, "stable_charges": [1, 0], "transition_levels": [{"charges": "+1/0", "above_valence_band_eV": 4.78, "below_conduction_band_eV": 0.04, "kind": "shallow donor"}]}, "ground_state": {"method": "r²SCAN", "program": "our DFT code", "energy_above_hull_meV_per_atom": 0, "magnetic_order": "none"}, "notes_on_the_results": {"notes": ["Charges from +1 to −1 were calculated, in a supercell of 56 atoms whose images lie 9.8 Å apart. There, at one mean-value k-point, away from Γ, VASP relaxed 14 defect structures with PBEsol, and then, with r²SCAN, the best at each charge that the defect held. A relaxation stops, often at its first step in the second functional, once it is predicted to gain under 4 meV more in the first or 8 meV in the second, and that gain is counted. One that runs out of steps may have up to 50 meV left. The size correction (after Kumagai and Oba) uses a static permittivity of 10 to 23 by axis. Of three sites it is on the one that is lowest at a charge of +1, by 0.08 and 0.12 eV in PBEsol. Its other charges were started only there, and on another site its levels may differ. Of the four sites that O has, only three were calculated.", "VASP then ran HSE06 on three of the defect's structures and on the perfect cell, with the atoms held. Those are the states that were stable in r²SCAN or might become so, and the hybrid hasn't tested any other charge. The valence-band top is the perfect cell's highest level, moved by r²SCAN's step from its k-point to the true top, and the gap of 4.8 eV is HSE06's by our DFT code. These values leave out spin–orbit coupling, which narrows the ground state's gap by 0.22 eV.", "As the Fermi level rises through the gap, the defect's charge goes from +1 to 0. (+1/0) is shallow: no deeper state of its electron was found, and a hydrogen-like model with a calculated band mass of 0.52 free-electron masses binds it by roughly 0.04 eV. No negative state was found to be stable in the gap (though −1 misses by only 0.01 eV).", "Counting from the valence-band top, the study from r²SCAN's energies, in the same gap, has (+1/−1) at 4.75 eV.", "At a charge of +1, it has 1 Si at 1.71 Å and 1 Al at 1.82 Å, where O had 1 Si at 1.59 Å and 1 Al at 1.71 Å.", "The remaining notes are on the crystal's structure and ground state.", "The crystal's relaxation began in space group P2_1/c with 28 atoms in the primitive cell, and ended within 0.03 Å of the higher symmetry of space group Pnma.", "Learned potentials relaxed some other structures of this formula and put them higher, and DFT didn't calculate them, so one may still be lower."], "on_the_method": {"known_error": "Twenty donors' levels were 0.13 eV from measured ones on average, but the eight deeper than 0.1 eV were 0.3 off and the worst 1.2."}}, "run_times": {"this_property": ["Our DFT code, r²SCAN single point (28 atoms, 24 k-points): 19 s on 4 vCPUs (Intel Xeon).", "Our DFT code, r²SCAN single point (28 atoms, 90 k-points): 19 s on 16 vCPUs (Intel Xeon).", "Our DFT code, HSE06 single point (28 atoms, 18 k-points): 2.0 min on 16 vCPUs (Intel Xeon).", "Our DFT code, r²SCAN single point with band energies (28 atoms, 54 k-points, bands at 4 k-points): 13 s on 16 vCPUs (Intel Xeon).", "Our DFT code, r²SCAN DFPT Γ-point phonons, permittivity and Born charges with their ground state (28 atoms, 24 k-points, further k-points of its own for the field's response): 62 s on 16 vCPUs (AMD EPYC).", "pydefect, finite-size charge corrections, 15 runs: 2 to 3 s each on 4 vCPUs, summing to 37 s.", "Its runs, timed or not, include those on the perfect crystal, and the semilocal search for the defect's structures."]}}